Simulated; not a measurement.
{"formula": "NiPtSi2", "space_group": "P2_1/m", "property": "barrier to an atom's migration", "of": {"atom": "Si", "mechanism": "vacancy", "path": "the easiest"}, "method": {"name": "a search for hops in the learned potential PET-MAD, which gave no path to be calculated in r²SCAN", "program": "UPET 0.3.1 and ASE 3.30", "known_error": "For vacancies in eight pure metals in our tests, plain r²SCAN missed measured barriers by 0.12 eV on average."}, "notes": ["Within one search, any second potential only recalculates the energies, with no atom moved, and its figures aren't given here.", "The values leave out spin–orbit coupling."], "structure": {"cell": {"a": 5.298, "b": 3.489, "c": 5.858, "beta": 90.32}, "sites": [["Ni", "2e", 0.0045, 0.25, 0.3078], ["Pt", "2e", 0.5011, 0.25, 0.1994], ["Si", "2e", 0.1608, 0.25, 0.918], ["Si", "2e", 0.7023, 0.25, 0.5812]], "relaxed_in": "r²SCAN", "starting_structure": "an ordered model of a disordered alloy, made by putting other elements into a structure from the Materials Project or the Crystallography Open Database and relaxing it with the learned potential PET-OMat"}, "values": {"barrier_eV": null}, "ground_state": {"method": "r²SCAN", "program": "dft", "energy_above_hull_meV_per_atom": 0, "magnetic_order": "none"}, "notes_on_the_results": {"notes": ["No barrier is given, since in the learned potential PET-MAD the atoms round the vacancy rearrange too far for it to be followed from site to site. That rests on structures that the potential relaxed and DFT didn't."]}, "run_times": {"this_property": ["The learned potential PET-MAD, relaxations and nudged elastic bands for a vacancy's hops, unfinished (63 atoms): 3.1 min on 16 vCPUs (AMD EPYC)."]}}